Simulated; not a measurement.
{"formula": "La2MgNi16", "space_group": "R3m", "property": "relaxed structure and formation energy", "method": {"name": "r²SCAN", "program": "dft", "known_error": "On magnetic metals in our tests, it missed measured formation enthalpies by 0.08 eV per atom and volumes by 2% on average. Its competing phases and elements may have used any of our builds. Put on one zero, their energies agreed within 0.13 meV per atom in nine of ten, but about one magnetic run in fifty ended in another state."}, "notes": ["A learned potential took the relaxation's first steps, and DFT finished it. No distortion of lower symmetry was looked for, except any that an order of spins or orbitals brings, so the crystal may be unstable against one.", "The hull is built from a list of measured and predicted phases of these elements, in the same method. Most of those were relaxed by a learned potential and then loosely by DFT, which in a few left the potential's cell as it was.", "In our tests the cohesive energies of 22 transition metals missed by 0.4 eV per atom on average, and a compound carries its elements' errors in proportion.", "The states at the Fermi level are averaged over about 0.1 eV.", "A label such as La1 counts that element's sites, in the structure's order.", "The formation energy is relative to double hcp La, hcp Mg and ferromagnetic fcc Ni.", "Our list of phases has no other structure of this formula, so none was compared.", "r²SCAN can give a metal moments that are too large, or that the real one lacks, and can choose the wrong order."], "values": {"formation_energy_eV_per_atom": -0.145, "energy_above_hull_meV_per_atom": 30, "cohesive_energy_eV_per_atom": 4.57, "band_gap_eV": 0.0, "states_at_fermi_level_per_eV_per_atom": 1.03, "unenhanced_sommerfeld_coefficient_mJ_per_K2_per_mol_of_atoms": 2.43, "density_g_per_cm3": 8.36, "volume_Å3_per_atom": 12.98, "magnetic_order": "ferromagnetic", "kind_of_order_is_decided_in_this_method": true, "net_moment_μB_per_formula_unit": 6.94, "dimensions_of_bonding": 3, "is_polar": true, "nearest_neighbours_Å": {"Mg–Ni": 2.37, "Ni–Ni": 2.37, "La–Ni": 2.87}, "neighbours": {"La1": "19 Ni at 2.87 to 3.20 Å and 1 La at 3.77 Å", "La2": "18 Ni at 2.99 to 3.30 Å, 1 Mg at 3.13 Å and 1 La at 3.77 Å", "Mg": "13 Ni (1 at 2.37, 6 at 2.62 and 6 at 2.69 Å) and 1 La at 3.13 Å", "Ni1": "1 Mg at 2.37 Å, 12 Ni (3 at 2.50, 3 at 2.54 and 6 at 2.76 Å) and 1 La at 2.87 Å", "Ni2": "9 Ni at 2.39 to 2.59 Å and 3 La (1 at 3.00, 1 at 3.11 and 1 at 3.20 Å) [distorted icosahedron]", "Ni3": "8 Ni at 2.43 to 2.58 Å, 1 Mg at 2.62 Å and 3 La (1 at 3.04, 1 at 3.13 and 1 at 3.18 Å) [distorted icosahedron]", "Ni4": "9 Ni at 2.37 to 2.50 Å, 1 Mg at 2.62 Å and 2 La at 3.20 and 3.30 Å [icosahedron]", "Ni5": "9 Ni at 2.37 to 2.76 Å, 1 Mg at 2.69 Å and 2 La at 2.98 and 2.99 Å [distorted icosahedron]"}, "lowest_mixture_of_other_formulas": [{"formula": "LaNi5", "space_group": "P6/mmm", "share_of_atoms": 0.632, "formation_energy_eV_per_atom": -0.235, "structure_is_from": "the Materials Project"}, {"formula": "Ni", "share_of_atoms": 0.21}, {"formula": "MgNi2", "space_group": "P6_3/mmc", "share_of_atoms": 0.158, "formation_energy_eV_per_atom": -0.167, "structure_is_from": "the Materials Project"}], "energy_above_that_mixture_meV_per_atom": 30}, "structure": {"cell": {"a": 8.389, "c": 12.143}, "sites": [["La", "3a", 0, 0, 0], ["La", "3a", 0, 0, 0.3103], ["Mg", "3a", 0, 0, 0.5682], ["Ni", "3a", 0, 0, 0.7633], ["Ni", "9b", 0.164, 0.836, 0.8348], ["Ni", "9b", 0.1681, 0.8319, 0.1493], ["Ni", "9b", 0.1689, 0.8311, 0.4915], ["Ni", "18c", 0.0405, 0.3741, 0.326]], "relaxed_in": "r²SCAN", "before_relaxation": {"source": "a calculated one from the Alexandria database", "space_group": "R3m", "cell": {"a": 8.452, "c": 12.273}, "sites": [["La", "3a", 0, 0, 0], ["La", "3a", 0, 0, 0.3115], ["Mg", "3a", 0, 0, 0.5694], ["Ni", "3a", 0, 0, 0.7652], ["Ni", "9b", 0.1648, 0.8352, 0.8353], ["Ni", "9b", 0.1675, 0.8325, 0.1486], ["Ni", "9b", 0.1688, 0.8312, 0.4916], ["Ni", "18c", 0.0386, 0.3718, 0.326]]}}, "notes_on_the_results": {"notes": ["The relaxed crystal is itself among the listed phases, one from Alexandria."]}, "run_times": {"relaxation_and_ground_state": ["The learned potential PET-OMat, first guess at the structure, which DFT may not use (19 atoms): 13 s on 4 vCPUs (AMD EPYC).", "r²SCAN single point, 27 runs: from 47 s (19 atoms, 200 k-points, spin-polarised, light settings) to 9.4 min (38 atoms, 100 k-points, spin-polarised, light settings) on 4 vCPUs, summing to 52 min.", "r²SCAN single point (38 atoms, 100 k-points, spin-polarised, light settings): 5 s on one H100 GPU.", "r²SCAN single point, 6 runs (38 atoms, spin-polarised): from 25 s to 1.9 min (both of those: 100 k-points, light settings) on 16 vCPUs, summing to 5.0 min.", "r²SCAN relaxation (19 atoms, 175 k-points, spin-polarised, 4 steps): 49 s on 16 vCPUs (AMD EPYC).", "r²SCAN relaxation (38 atoms, 108 k-points, spin-polarised, 5 steps): 8 s on one H100 GPU.", "r²SCAN single point with band energies (19 atoms, 400 k-points, bands at 110 k-points, spin-polarised): 6.1 min on 4 vCPUs (Intel Xeon 6975P-C).", "Together these used 5.4 vCPU-hours and 12 s of an H100."]}}